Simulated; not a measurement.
{"formula": "C16H24B2P2", "space_group": "P-1", "property": "band gap", "method": {"name": "HSE06, without phonons or spin–orbit coupling, but for the values that name the coupling", "program": "dft", "known_error": "In our tests on crystals of molecules or rare-gas atoms, HSE06's gap was 2 to 4.6 eV narrower than our G₀W₀'s and 3.8 narrower than one measured band gap, though 0.3 above one edge of absorption."}, "notes": ["Coordinates of k are in the reciprocal axes of the conventional cell."], "structure": {"cell": {"a": 6.721, "b": 7.544, "c": 8.929, "alpha": 99.14, "beta": 109.85, "gamma": 99.81}, "sites": [["C", "2i", 0.0477, 0.25, 0.3777], ["C", "2i", 0.0646, 0.1242, 0.2533], ["C", "2i", 0.0866, 0.0451, 0.8165], ["C", "2i", 0.1206, 0.7939, 0.5671], ["C", "2i", 0.2558, 0.09, 0.761], ["C", "2i", 0.272, 0.9634, 0.636], ["C", "2i", 0.2863, 0.4836, 0.8366], ["C", "2i", 0.4253, 0.677, 0.9351], ["H", "2i", 0.0695, 0.143, 0.9116], ["H", "2i", 0.1353, 0.6987, 0.469], ["H", "2i", 0.1679, 0.3812, 0.4306], ["H", "2i", 0.1981, 0.1578, 0.2126], ["H", "2i", 0.1534, 0.4408, 0.8773], ["H", "2i", 0.2126, 0.4859, 0.7077], ["H", "2i", 0.2194, 0.494, 0.1714], ["H", "2i", 0.2522, 0.7676, 0.2429], ["H", "2i", 0.3233, 0.7766, 0.9218], ["H", "2i", 0.4018, -0.0015, 0.5918], ["H", "2i", 0.4435, 0.637, 0.3924], ["H", "2i", 0.4471, 0.2781, 0.1102], ["B", "2i", 0.3431, 0.6418, 0.2521], ["P", "2i", 0.449, 0.312, 0.8464]], "relaxed_in": "r²SCAN+rVV10", "starting_structure": "a measured one from the Crystallography Open Database"}, "values": {"band_gap_eV": 5.0, "gap_type": "indirect", "valence_top_at": "zone-boundary point k = (0, 0.5, −0.5)", "conduction_bottom_at": "zone-boundary point k = (0.5, −0.5, 0)", "least_direct_gap_eV": 5.04, "least_direct_gap_at": "zone-boundary point k = (0.5, −0.5, 0)", "band_gap_with_spin_orbit_eV": 5.0}, "ground_state": {"method": "r²SCAN+rVV10", "program": "dft", "energy_above_hull_meV_per_atom": 151, "band_gap_eV": 4.23, "magnetic_order": "none"}, "notes_on_the_results": {"notes": ["Spin–orbit coupling doesn't change the gap in r²SCAN on this structure, and so is taken not to change HSE06's."]}, "run_times": {"this_property": ["HSE06 single point with band energies (44 atoms, 18 k-points, bands at 6 k-points): 22 s on 16 vCPUs (AMD EPYC).", "r²SCAN single point, 2 runs (44 atoms): 9 s (36 k-points) and 15 s (112 k-points) on 16 vCPUs (AMD EPYC).", "r²SCAN single point with band energies, 3 runs (44 atoms, 36 k-points): from 9 s (bands at 105 k-points) to 11 s (bands at 45 k-points) on 16 vCPUs (AMD EPYC), summing to 29 s.", "r²SCAN+SOC single point with band energies (44 atoms, 36 k-points, with a search for the band edges over many further k-points): 21 s on 16 vCPUs (AMD EPYC).", "Together these used 26 vCPU-minutes.", "Of these, the runs added for a study of the band edges with spin–orbit coupling (methods run: r²SCAN, r²SCAN+SOC) used 20 vCPU-minutes.", "A calculation may also rest on runs that weren't added for it."]}}